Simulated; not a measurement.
{"formula": "Fe2RhPd", "space_group": "P4/mmm", "property": "electric field gradients and quadrupole couplings", "method": {"name": "r²SCAN", "program": "our DFT code", "known_error": "In our tests on 74 crystals, none a known magnet or with a U, 83 quadrupole couplings lay typically 10% from the measured ones, but small ones can be far off, and in four salts with nearly degenerate d orbitals Fe's Mössbauer splittings were mostly 1.6 to 3 times too large."}, "notes": ["The gradients are for atoms at rest. Vzz is the tensor's principal value of largest size. A coupling is the size of eQVzz/h, for the isotope's tabulated quadrupole moment Q (Stone, IAEA, INDC(NDS)-0833, 2021).", "The gradient at Pd is what is left of large parts that cancel. In our repeats of gradients over 0.3 × 10²¹ V/m² that passed our other checks, our DFT code's and VASP's sizes differed by over a quarter at 3 of 36 sites of Pd and 12 of 55 of Pt.", "The gradients are those of the magnetic state, whose order, uneven filling of the orbitals or slight distortion can give a site a gradient or an asymmetry that the structure's symmetry forbids. Where it makes a site's atoms differ, the largest is given. An NQR line leaves out the hyperfine field of that order, which would split it.", "The remaining notes are on the crystal's structure and ground state.", "r²SCAN puts the magnetic metals Cr, Fe and Co too low in energy beside many of their compounds, so one that has been made can seem unstable, most of all where that element is among its competing phases.", "r²SCAN can give a metal moments that are too large, or that the real one lacks, and can choose the wrong order."], "caution": "Some of these results are doubtful; see the notes after them.", "structure": {"cell": {"a": 4.003, "c": 3.402}, "sites": [["Fe", "2e", 0, 0.5, 0.5], ["Rh", "1a", 0, 0, 0], ["Pd", "1c", 0.5, 0.5, 0]], "relaxed_in": "r²SCAN", "starting_structure": "a calculated one from the Alexandria database"}, "values": {"sites": {"Fe": {"Vzz_1e21_V_per_m2": 2.19, "asymmetry": 0.02}, "Rh": {"Vzz_1e21_V_per_m2": 1.16, "asymmetry": 0.0}, "Pd": {"Vzz_1e21_V_per_m2": 2.73, "asymmetry": 0.0, "Vzz_axis": "along c", "isotope": "105Pd", "quadrupole_coupling_size_MHz": 43.5, "highest_NQR_line_MHz": 13.1}}}, "ground_state": {"method": "r²SCAN", "program": "our DFT code", "energy_above_hull_meV_per_atom": 67, "magnetic_order": "ferromagnetic"}, "notes_on_the_results": {"notes": ["By Löwdin's projections, Pd's d orbitals hold 9.32 electrons, and dxy + dx²−y² − (dxz + dyz)/2 − dz² is −0.02, with z along the axis of Vzz. These counts move charge from anions to cations, so they compare only between sites with like neighbours, and to about 0.03 electron. A positive imbalance makes Vzz more positive, but uneven p orbitals, which aren't counted, often outweigh it.", "At Fe and Rh, a coarser mesh of k-points may change the gradient by up to a quarter, or by 0.04 × 10²¹ V/m² where it is small.", "The remaining notes are on the crystal's structure and ground state.", "The ground state leaves out spin–orbit coupling, which is strong on Rh, and can change or remove the moments, and with them the order and any gap."]}, "run_times": {"this_property": ["Our DFT code, r²SCAN single point with electric field gradients, 2 runs (4 atoms, spin-polarised): 40 s (6,800 k-points) and 91 s (18,032 k-points) on 16 vCPUs (Intel Xeon).", "Our DFT code, r²SCAN single point (4 atoms, 3,744 k-points, spin-polarised): 81 s on 4 vCPUs (Intel Xeon).", "Together these used 40 vCPU-minutes."]}}